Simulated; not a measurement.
{"material": "amorphous Si₄₅H₂₈N₂₇ at 1.981 g/cm³", "family": "covalent amorphous films", "design": {"base": "Si", "second": "H", "second_percent": 28, "third": "N", "third_percent": 27, "fourth": null, "fourth_percent": 0, "packing": 80}, "nominal_atomic_percent": {"H": 28.0, "N": 27.0, "Si": 45.0}, "method": "One cell of this glass, which learned potentials quenched from the melt and DFT then relaxed. One cell's values scatter about the glass's. Springs hindered gas molecules from forming while it was hot, and where there is Si they also hinder any O from bonding to C or H. The density is an input. So fast a quench leaves far more dangling bonds than a real film has, and the composition may really crystallise or unmix. VASP then calculated the cells in r²SCAN+rVV10 at one k-point, without spin. A cell counts as relaxed if no force is over 0.15 eV/Å. A learned potential proposes how the ions follow a strain or a field, and directions in which it slides are pinned. That can leave one cell's modulus a fifth too high. The moduli are Voigt's averages, an upper bound. Neighbours are counted within 0.4 Å of the sum of their covalent radii but not across four-membered rings, and their means are over the atoms other than hydrogen. The mean bond length averages each kind of bond's median, and leaves out bonds to hydrogen. The formation energy is from the elements' crystals and molecules, whose runs had their own cutoff and k-meshes, with no correction. The electrons' responses are plain r²SCAN's. The spectrum is of independent electrons on a finer mesh, with the empty bands raised by HSE06's shift. The index is at 633 nm, from ε∞ in a finite field, with that spectrum's dispersion. A defect's absorption can pull a cell's index below √ε∞.", "check_against_measurements": {"summary": "Against measurements on deposited films, at their measured densities, this method's mean error, and its root-mean-square error in a change, were: Young's modulus 15% high and 31% (9 cases, and 4 with no value); index 31% high and 76% (10 cases, and 7 with no value); dielectric constant κ 4% low and 23% (13 cases, and 1 with no value). Over amorphous materials of all sorts, they were 1% high and 2% for 50 bond lengths, and 1% high and 13% for 53 coordination numbers. The index did no better than predicting no change. No formation energy or thermal conductivity was compared.", "properties": {"Young's modulus": {"bar": "missed, with an error in a change of 31%, against a bar of 22% and 143% for predicting no change", "least_change_taken_as_resolved": "37%"}, "dielectric constant κ": {"bar": "missed, with an error in a change of 23%, against a bar of 15% and 40% for predicting no change", "least_change_taken_as_resolved": "27%"}, "mean bond length": {"bar": "missed, with an error in a change of 2.7% among films, against a bar of 2% and 22% for predicting no change", "least_change_taken_as_resolved": "4%"}, "mean coordination number": {"bar": "missed, with an error in a change of 13% (15% among films), against a bar of 10% and 69% for predicting no change", "least_change_taken_as_resolved": "17%"}}, "failed": {"refractive index": "an error in a change of 76%, against a bar of 3.5% and 18% for predicting no change"}}, "atoms_in_the_cell": {"H": 34, "N": 34, "Si": 55}, "density_g_per_cm3": 1.981, "youngs_modulus_gpa": 78.326, "mean_coordination": 3.551, "mean_bond_length_angstrom": 1.949, "formation_energy_ev_per_atom": -0.426, "pressure_gpa": -1.498, "bulk_modulus_gpa": 49.77, "shear_modulus_gpa": 31.642, "failures": [], "structure_from_the_learned_potential": {"cubic_cell_side_angstrom": 11.988, "positions_angstrom": {"H": [[8.543, 8.451, 6.586], [8.754, 1.726, 10.472], [1.182, 0.098, 4.201], [9.108, 8.188, 4.42], [10.279, 2.472, 7.814], [3.833, 6.214, 10.614], [1.248, 0.412, 9.145], [6.424, 3.031, 8.324], [3.409, 11.465, 11.237], [6.942, 1.713, 7.452], [6.712, 5.439, 0.168], [6.392, 8.567, 7.606], [1.268, 3.746, 8.459], [3.817, 4.555, 11.062], [4.993, 8.229, 10.171], [11.695, 2.685, 3.443], [1.484, 3.804, 1.349], [8.189, 10.652, 8.563], [7.932, 6.723, 8.7], [4.72, 9.997, 6.877], [5.658, 11.678, 8.833], [5.659, 5.377, 3.928], [9.172, 4.947, 7.595], [2.814, 11.449, 3.591], [1.63, 5.29, 10.173], [7.379, 10.312, 10.655], [6.751, 1.311, 0.802], [2.916, 4.606, 5.361], [8.337, 6.215, 5.568], [9.354, 3.93, 0.874], [5.781, 9.632, 11.795], [2.549, 11.628, 6.625], [5.929, 1.615, 11.118], [8.025, 4.529, 9.697]], "N": [[1.178, 2.775, 8.172], [4.209, 3.959, 11.783], [9.764, 2.606, 5.223], [5.044, 10.237, 4.266], [5.349, 3.477, 2.145], [2.623, 2.12, 5.89], [7.735, 3.734, 3.68], [1.424, 7.556, 1.75], [6.521, 8.04, 4.973], [3.707, 7.971, 3.467], [4.937, 0.45, 6.023], [3.578, 1.427, 0.979], [7.841, 6.399, 3.051], [7.1, 10.603, 6.089], [7.405, 1.142, 4.866], [5.221, 3.05, 4.932], [11.911, 1.18, 6.24], [4.903, 0.922, 3.331], [2.262, 2.255, 10.702], [4.203, 10.694, 1.612], [0.268, 3.871, 5.721], [6.1, 5.929, 0.824], [9.274, 0.266, 6.845], [3.59, 1.242, 8.379], [8.486, 7.538, 0.709], [1.115, 5.24, 3.559], [10.336, 4.922, 3.678], [3.435, 5.581, 1.896], [8.977, 4.816, 1.206], [6.07, 8.467, 2.18], [2.952, 3.086, 3.264], [5.054, 1.584, 10.601], [3.858, 8.08, 0.531], [6.463, 2.024, 8.284]], "Si": [[0.006, 7.521, 8.529], [11.239, 1.102, 0.283], [9.629, 0.516, 10.533], [3.411, 0.828, 6.726], [4.821, 4.797, 1.157], [3.117, 7.285, 1.901], [11.278, 9.852, 8.438], [0.478, 8.175, 3.13], [0.024, 11.839, 5.084], [2.404, 8.485, 4.541], [0.822, 2.76, 11.595], [7.067, 7.119, 1.672], [5.371, 8.606, 3.776], [2.233, 4.459, 2.508], [8.733, 4.935, 2.932], [9.466, 1.045, 2.225], [5.697, 1.389, 4.805], [8.289, 11.716, 5.495], [6.022, 3.983, 3.672], [10.664, 6.21, 10.092], [11.589, 5.972, 2.996], [2.282, 8.69, 6.863], [8.333, 10.873, 11.651], [11.23, 8.237, 11.276], [5.402, 10.808, 5.855], [0.211, 6.685, 0.769], [1.146, 5.316, 5.302], [0.459, 5.012, 11.058], [10.266, 1.655, 6.591], [3.115, 11.72, 0.678], [2.072, 1.636, 9.115], [8.514, 2.245, 4.08], [9.595, 6.214, 0.389], [11.091, 9.892, 2.206], [11.043, 3.518, 4.488], [7.154, 8.904, 6.392], [3.783, 7.671, 10.816], [10.105, 11.389, 3.784], [7.995, 7.211, 4.534], [2.005, 8.464, 9.433], [8.785, 5.526, 8.9], [0.33, 9.858, 6.359], [4.234, 11.314, 3.212], [1.009, 2.496, 6.484], [7.513, 0.161, 1.396], [3.47, 3.203, 4.892], [3.804, 2.313, 11.492], [0.644, 11.183, 0.635], [5.217, 1.097, 8.988], [0.393, 7.363, 6.175], [4.198, 2.179, 2.384], [5.018, 9.282, 0.995], [9.462, 9.03, 0.566], [0.556, 9.991, 10.462], [9.465, 11.383, 8.382]]}}, "structure_relaxed_by_dft": {"cubic_cell_side_angstrom": 11.988, "positions_angstrom": {"H": [[8.562, 8.414, 6.595], [8.712, 1.71, 10.49], [1.169, 0.2, 4.142], [9.135, 8.226, 4.395], [10.245, 2.488, 7.819], [3.885, 6.226, 10.592], [1.216, 0.354, 9.083], [6.522, 2.956, 8.512], [3.362, 11.439, 11.228], [6.964, 1.666, 7.543], [6.712, 5.414, 0.155], [6.384, 8.547, 7.602], [1.416, 3.723, 8.44], [3.489, 4.583, 11.254], [4.972, 8.298, 10.149], [11.695, 2.706, 3.422], [1.418, 3.993, 1.467], [8.127, 10.712, 8.552], [7.903, 6.645, 8.827], [4.74, 9.963, 6.84], [5.613, 11.623, 8.934], [5.672, 5.374, 3.905], [9.046, 4.868, 7.635], [2.811, 11.401, 3.611], [1.718, 5.271, 10.343], [7.356, 10.312, 10.618], [6.716, 1.201, 0.778], [3.233, 4.64, 5.395], [8.395, 6.236, 5.565], [9.439, 3.931, 0.919], [5.794, 9.641, 11.78], [2.549, 11.623, 6.542], [5.833, 1.583, 11.196], [8.179, 4.488, 9.867]], "N": [[1.203, 2.76, 8.181], [4.061, 3.979, 11.837], [9.774, 2.58, 5.194], [5.096, 10.25, 4.238], [5.348, 3.46, 2.126], [2.653, 2.149, 5.903], [7.759, 3.732, 3.657], [1.419, 7.568, 1.761], [6.551, 8.044, 4.956], [3.712, 8.018, 3.464], [4.962, 0.441, 6.012], [3.508, 1.417, 1.002], [7.867, 6.406, 3.043], [7.136, 10.577, 6.068], [7.424, 1.11, 4.825], [5.278, 3.027, 4.909], [11.919, 1.215, 6.238], [4.884, 0.917, 3.323], [2.189, 2.208, 10.697], [4.184, 10.688, 1.599], [0.257, 3.87, 5.733], [6.114, 5.905, 0.823], [9.28, 0.266, 6.831], [3.584, 1.183, 8.374], [8.531, 7.514, 0.7], [1.173, 5.31, 3.713], [10.361, 4.949, 3.715], [3.458, 5.613, 1.956], [9.029, 4.812, 1.226], [6.073, 8.452, 2.159], [2.973, 3.115, 3.294], [4.975, 1.598, 10.644], [3.849, 8.081, 0.506], [6.451, 1.96, 8.362]], "Si": [[0.005, 7.557, 8.307], [11.21, 1.073, 0.228], [9.613, 0.515, 10.504], [3.423, 0.82, 6.699], [4.795, 4.803, 1.172], [3.115, 7.303, 1.904], [11.262, 9.873, 8.425], [0.484, 8.241, 3.13], [0.037, 11.909, 5.056], [2.413, 8.584, 4.523], [0.604, 2.701, 11.289], [7.089, 7.108, 1.654], [5.393, 8.605, 3.764], [2.232, 4.514, 2.604], [8.767, 4.943, 2.942], [9.433, 1.053, 2.172], [5.716, 1.375, 4.78], [8.317, 11.697, 5.466], [6.049, 3.974, 3.647], [10.819, 6.261, 9.903], [11.654, 6.011, 3.139], [2.171, 8.783, 6.814], [8.311, 10.85, 11.626], [11.278, 8.15, 11.225], [5.435, 10.801, 5.841], [0.17, 6.623, 0.846], [1.189, 5.35, 5.511], [0.433, 5.031, 11.082], [10.27, 1.669, 6.591], [3.079, 11.71, 0.675], [2.06, 1.572, 9.098], [8.53, 2.229, 4.045], [9.645, 6.187, 0.365], [11.072, 9.903, 2.168], [11.062, 3.52, 4.495], [7.169, 8.878, 6.398], [3.778, 7.686, 10.785], [10.11, 11.421, 3.749], [8.037, 7.226, 4.522], [1.983, 8.441, 9.345], [8.825, 5.487, 8.967], [0.195, 9.93, 6.272], [4.234, 11.306, 3.204], [1.023, 2.521, 6.484], [7.484, 0.073, 1.415], [3.529, 3.247, 4.921], [3.709, 2.326, 11.519], [0.634, 11.17, 0.585], [5.185, 1.052, 9.05], [0.285, 7.507, 5.96], [4.168, 2.184, 2.392], [5.017, 9.279, 0.977], [9.496, 9.01, 0.48], [0.561, 9.971, 10.439], [9.439, 11.378, 8.368]]}}, "run_times": ["melt and quenches on learned NEPs in LAMMPS, and an anneal on PET-MAD-S 1.6, 6 runs (123 to 124 atoms): 3,833 to 6,238 s each on 4 vCPUs (AMD EPYC, Intel Xeon).", "r²SCAN+rVV10 relaxation in VASP, 6 runs (123 to 124 atoms): 615 to 3,962 s each on 16 vCPUs (AMD EPYC, Intel Xeon).", "r²SCAN response to a field in VASP, 2 runs (123 to 124 atoms): 1,957 to 2,112 s each on 16 vCPUs (AMD EPYC).", "r²SCAN+rVV10 force constants in VASP, 2 runs (123 to 124 atoms): 532 to 1,060 s each on 16 vCPUs (AMD EPYC, Intel Xeon).", "r²SCAN+rVV10 elastic constants in VASP, 5 runs (123 to 124 atoms): 1,222 to 1,596 s each on 16 vCPUs (AMD EPYC, Intel Xeon).", "HSE06 levels in VASP, 3 runs (123 to 124 atoms): 124 to 145 s each on 16 vCPUs (AMD EPYC, Intel Xeon).", "r²SCAN optical spectrum in VASP, 3 runs (123 to 124 atoms): 456 to 662 s each on 16 vCPUs (AMD EPYC, Intel Xeon).", "r²SCAN response to a field in VASP (again, by damped steps, as the Born charges had missed their sum rule) (123 atoms): 3,498 s on 16 vCPUs (AMD EPYC).", "r²SCAN response to a field in VASP, with no result: 115 s on 16 vCPUs (AMD EPYC)."]}